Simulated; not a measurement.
{"formula": "CaLa4Te5", "space_group": "I4/mmm", "property": "Bader charges", "method": {"name": "r²SCAN+rVV10, with Bader's analysis of the density", "program": "our DFT code", "known_error": "In our tests on over 100 crystals, our DFT code's and VASP's mean charges of an element differed by 0.01 e in the median, and by about 0.3 e at most, in perchlorates, where our DFT code's match a calculation with all the electrons."}, "notes": ["A Bader charge is not an oxidation state: in a salt it's usually smaller, and in an alloy it also counts how the atoms share the space.", "Our own script averages the atoms' charges, and gives any maximum of the density on a bond between two like atoms of a non-metal or metalloid to those atoms.", "Electrons between the atoms, as in an electride, count as an atom's unless the density has a maximum there.", "The values leave out spin–orbit coupling."], "values": {"mean_charges_e": {"Ca": 1.45, "La": 1.5, "Te": -1.49}, "mean_basin_volumes_Å3": {"Ca": 15.1, "La": 24.8, "Te": 44.0}}, "structure": {"cell": {"a": 4.549, "c": 32.275}, "sites": [["Ca", "2a", 0, 0, 0], ["La", "4e", 0, 0, 0.1985], ["La", "4e", 0, 0, 0.3986], ["Te", "2b", 0, 0, 0.5], ["Te", "4e", 0, 0, 0.0972], ["Te", "4e", 0, 0, 0.2989]], "relaxed_in": "r²SCAN+rVV10", "starting_structure": "a calculated one from the Alexandria database"}, "ground_state": {"method": "r²SCAN+rVV10", "program": "our DFT code", "energy_above_hull_meV_per_atom": 14, "magnetic_order": "none"}, "run_times": {"this_property": ["Our DFT code, r²SCAN+rVV10 single point with Bader charges (10 atoms, 256 k-points): 52 s on 4 vCPUs (AMD EPYC)."]}}